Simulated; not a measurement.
{"title": "PH₃(g) → PH₂* + H*, at two bonded surface atoms (bare C and bare C) on otherwise H-covered diamond(110)", "sort": "dissociative adsorption", "process": "epitaxy on diamond from the vapour, or its doping, pretreatment or contamination", "equation": "PH₃(g) → PH₂* + H*", "surface": "H-covered diamond(110): unreconstructed. Each dangling bond bears H, except at the reacting site. The site is two bonded surface atoms (C and C), which are bare. What it costs to uncover a site isn't counted. In the equation, * marks a group on the surface.", "molecules": ["phosphine"], "series": [{"series": "dissociative adsorption, as the crystal changes (reaction: PH₃(g) → PH₂* + H*; face: (110); cover of the other sites: H; site: two bonded surface atoms)", "what_changes": "the crystal", "here": "diamond, at two bonded surface atoms (bare C and bare C)"}, {"series": "dissociative adsorption, as the face changes (reaction: PH₃(g) → PH₂* + H*; crystal: diamond; cover of the other sites: H)", "what_changes": "the face", "here": "(110), at two bonded surface atoms (bare C and bare C)"}, {"series": "dissociative adsorption, as the reaction changes (crystal: diamond; face: (110); cover of the other sites: H; at two bonded surface atoms (bare C and bare C))", "what_changes": "the reaction", "here": "PH₃(g) → PH₂* + H*"}], "method": {"slab": "The slab has 4 atomic layers, and was built at the bulk's r²SCAN+rVV10 lattice constants. Its lowest layer is held, as is the underside's ending of H. The top's reconstruction and cover were chosen, and weren't tested against others. For this record DFT relaxed all but the 48 held atoms of the slab's 142 (C₉₆H₄₆), in a periodic cell of 10.06 by 10.67 Å at 90° (1.07 nm²) that is 22.5 Å high.", "dft": "Plane-wave PAW DFT in our DFT code, with a cutoff of 510 eV (around which the plane waves fade out), a 2×2 mesh of k-points shifted from Γ by 0.5 and 0.5 of a step, Gaussian smearing of 0.02 eV and a dipole correction. Each gas is one molecule in a box, at the same cutoff. Structures were converged on r²SCAN+rVV10's own forces, to 0.03 eV/Å unless a doubt says otherwise, by our optimiser, in which a learned potential only chooses the next point. Each energy is then a single point with a search for lower electronic states, magnetic ones included. The values in HSE06-D3(BJ), rev-vdW-DF2 and RPBE are such single points on r²SCAN+rVV10's structures, and not those methods' own minima or saddles. RPBE has no dispersion term, so can put a state that dispersion binds, as it does a large adsorbed molecule, far too high.", "search": "Paths were searched with the potential PET-MAD (PET-MAD-S 1.6, learned from r²SCAN without spin), with D3(BJ) added. From 2 choices of reacting atoms it relaxed 112 poses with the bonds half made, tried to climb from 16 of them to saddles, and drove the bonds from 10 other starts, and found 10 paths, repeats included. 2 of the lowest paths were then tried in DFT. The record gives one that runs downhill from the gas if there is one, and otherwise the lowest, preferring those without side reactions. Each saddle has a negative curvature in DFT, and was followed down on both sides. A lower path, or another reaction altogether, may exist. Any barrier between the gas and the path's start wasn't searched for in DFT.", "zero_point_terms": "They are harmonic, from the vibrations of 12 atoms at and around the reacting bonds, with all the others held. Each is for r²SCAN+rVV10's own states, and needn't suit a method whose value is between others."}, "known_errors": ["This sort of step missed our check against measurements. Against 3 measured activation energies of hydrides' and HCl's sticking on Si(001) and Ge(001), with zero-point terms added and the lowest of our mechanisms for each, r²SCAN+rVV10 was off by 0.33 eV on average (98% of their mean size), and too low in each. On the same structures the error was 0.26 eV (77%) in HSE06-D3(BJ), 0.21 eV (62%) in rev-vdW-DF2, 0.19 eV (57%) in RPBE. An apparent activation energy of sticking is only a rough measure of the saddle's energy from the gas.", "In 94 random steps of this kind, a second search with two to four times the tries found a path more than 0.1 eV lower, or one with no barrier, in 6, where barriers averaged 1.0 eV. Six slower ones hadn't ended, and neither search can find a mechanism that wasn't among its routes.", "On our structures, mostly of non-metals, VASP's single points repeated 133 of r²SCAN+rVV10's barriers to 0.008 eV on average (1% of their mean size), and 159 reaction energies to 0.012 eV (1%). A finer k-mesh moved such values by under 0.01 eV on average (under 1%), and by 0.17 eV at most.", "Energies are electronic ones, extrapolated to no smearing, with no zero-point, thermal or entropy terms and no spin–orbit coupling. They hold for this slab and coverage, and the slab's size wasn't varied for this case."], "reacting_bonds": {"site_and_mechanism": "PH₂ goes to a surface C atom and H to the other", "bonds_to_form": ["P143–C6", "H144–C11"], "bonds_to_break": ["P143–H144"]}, "outcome": "One saddle was found on the path.", "values": [{"quantity": "barrier", "definition": "The energy of the saddle less that of the adsorbed complex. The path itself starts 0.04 eV above the latter, and no barrier between those two was calculated.", "eV": {"r²SCAN+rVV10": 0.24, "HSE06-D3(BJ)": 0.3, "rev-vdW-DF2": 0.3, "RPBE": 0.41}, "agreement": "The slab's 3 methods with dispersion span 0.06 eV, or 25% of r²SCAN+rVV10's value.", "zero_point_term_to_add_eV": {"r²SCAN+rVV10": -0.08}}, {"quantity": "saddle's energy from the gas", "definition": "The energy of the saddle less that of the reactants apart. It's negative where the saddle lies below the gas's level.", "eV": {"r²SCAN+rVV10": -0.02, "HSE06-D3(BJ)": 0.01, "rev-vdW-DF2": 0.05, "RPBE": 0.5}, "agreement": "The slab's 3 methods with dispersion lie on both sides of zero, and span 0.07 eV.", "zero_point_term_to_add_eV": {"r²SCAN+rVV10": -0.05}}, {"quantity": "reverse barrier", "definition": "The energy of the saddle less that of the path's end.", "eV": {"r²SCAN+rVV10": 2.33, "HSE06-D3(BJ)": 2.65, "rev-vdW-DF2": 2.32, "RPBE": 1.97}, "agreement": "The slab's 3 methods with dispersion span 0.33 eV, or 14% of r²SCAN+rVV10's value.", "zero_point_term_to_add_eV": {"r²SCAN+rVV10": -0.31}}, {"quantity": "largest rise", "definition": "Each method's own largest rise from one state to a later one, between the reactants and the products, among the states that it calculated. In r²SCAN+rVV10 it's from the adsorbed complex to the saddle.", "eV": {"r²SCAN+rVV10": 0.24, "HSE06-D3(BJ)": 0.3, "rev-vdW-DF2": 0.3, "RPBE": 0.5}, "agreement": "The slab's 3 methods with dispersion span 0.06 eV, or 25% of r²SCAN+rVV10's value.", "zero_point_term_to_add_eV": {"r²SCAN+rVV10": -0.08}}, {"quantity": "adsorption energy", "definition": "The energy of the adsorbed complex less that of the reactants apart. It's negative where the gas binds, before it reacts. Only places near the reacting sites were searched.", "eV": {"r²SCAN+rVV10": -0.26, "HSE06-D3(BJ)": -0.29, "rev-vdW-DF2": -0.25, "RPBE": 0.09}, "agreement": "The slab's 3 methods with dispersion agree on the sign, and span 0.04 eV, or 15% of r²SCAN+rVV10's value. RPBE, without dispersion, has the opposite sign to r²SCAN+rVV10.", "zero_point_term_to_add_eV": {"r²SCAN+rVV10": 0.02}}, {"quantity": "reaction energy", "definition": "The energy of the path's end less that of the reactants apart. It's negative where the step releases energy. The product is the minimum in which this path ends, and may not be the lowest.", "eV": {"r²SCAN+rVV10": -2.34, "HSE06-D3(BJ)": -2.64, "rev-vdW-DF2": -2.27, "RPBE": -1.47}, "agreement": "The slab's 3 methods with dispersion agree on the sign, and span 0.37 eV, or 16% of r²SCAN+rVV10's value. RPBE, without dispersion, has the same sign as r²SCAN+rVV10.", "zero_point_term_to_add_eV": {"r²SCAN+rVV10": 0.26}}], "rate_constants": {"about": "log₁₀ of rates in s⁻¹ over one saddle at one site, by harmonic transition-state theory. Each takes its method's energies, and r²SCAN+rVV10's quantum vibrations of the atoms that the zero-point terms cover, with those under 50 cm⁻¹ raised to that. The spread is that of the methods with dispersion. It isn't the whole error, since tunnelling, other paths, anharmonic motion and the other atoms' entropy are left out. None is given where a barrier is too low for the theory, or from a molecule that the method binds by under 3kT. They haven't been checked against measurements, and aren't rates of growth or etching.", "tables": [{"of": "From the gas over the saddle. It's for a free site and an ideal gas at 1 Torr, and holds while adsorbed molecules mostly desorb again. None is given where they would mostly fill the site.", "rates": [{"celsius": 700, "log10_per_second": {"r²SCAN+rVV10": 3.9, "HSE06-D3(BJ)": 3.7, "rev-vdW-DF2": 3.5, "RPBE": 1.2}, "spread_in_decades": 0.4}, {"celsius": 900, "log10_per_second": {"r²SCAN+rVV10": 4.0, "HSE06-D3(BJ)": 3.9, "rev-vdW-DF2": 3.7, "RPBE": 1.7}, "spread_in_decades": 0.3}, {"celsius": 1100, "log10_per_second": {"r²SCAN+rVV10": 4.1, "HSE06-D3(BJ)": 4.0, "rev-vdW-DF2": 3.8, "RPBE": 2.2}, "spread_in_decades": 0.3}]}, {"of": "From the adsorbed complex over the saddle. The molecule can desorb instead, so this doesn't rank gases by how readily they react.", "rates": [{"celsius": 700, "log10_per_second": {"r²SCAN+rVV10": null, "HSE06-D3(BJ)": 10.8, "rev-vdW-DF2": null, "RPBE": null}}]}, {"of": "Backwards from the path's end over the saddle.", "rates": [{"celsius": 700, "log10_per_second": {"r²SCAN+rVV10": 4.9, "HSE06-D3(BJ)": 3.3, "rev-vdW-DF2": 5.0, "RPBE": 6.8}, "spread_in_decades": 1.7}, {"celsius": 900, "log10_per_second": {"r²SCAN+rVV10": 6.9, "HSE06-D3(BJ)": 5.5, "rev-vdW-DF2": 6.9, "RPBE": 8.4}, "spread_in_decades": 1.4}, {"celsius": 1100, "log10_per_second": {"r²SCAN+rVV10": 8.2, "HSE06-D3(BJ)": 7.1, "rev-vdW-DF2": 8.3, "RPBE": 9.6}, "spread_in_decades": 1.2}]}]}, "notes": ["Where two minima follow each other on the path, the saddle between them wasn't located. They can differ in conformation or in bonding."], "states": {"about": "All of these are r²SCAN+rVV10's, unless a key names another method. An atom's number is its place in the cell, and a bonded neighbour is any atom within about 1.3 times the sum of the covalent radii, which at a saddle can be a mere contact. Energies count from the surface before the step, with any arriving gas far away. An imaginary wavenumber is from DFT's curvature along a direction that the optimiser's model gave, so its size is a lower limit. Stiff vibrations are the harmonic ones above 1300 cm⁻¹, of the atoms around the reacting bonds alone. Atoms' moments are Hirshfeld's. A slab's gap and edges are those of the whole thin slab at its k-points, surface states and underside included, so they aren't the material's own. Those points omit Γ, so they can overstate even the slab's gap, and serve only to compare states. Where a molecule has no bound empty level, its LUMO is a state of its box. The dipole is the whole cell's, and is positive where its positive end is on top.", "in_order": [{"state": "the surface before the step", "is": "a minimum", "stiff_vibrations_per_cm": [1325, 1381, 3054, 3054], "bonded_neighbours_Å": {"C6": "C11 1.41, C10 1.49, C30 1.51", "C11": "C6 1.41, C7 1.49, C35 1.51"}, "bader_charges_e": {"C6": -0.09, "C11": -0.09}, "moments_muB": {"cell": 0.0, "C6": -0.39, "C11": 0.39}, "gap_eV": {"r²SCAN+rVV10": 2.41, "HSE06-D3(BJ)": 3.13}, "band_edges_from_the_vacuum_eV": {"r²SCAN+rVV10": {"highest_filled": -3.79, "lowest_empty": -1.38}, "HSE06-D3(BJ)": {"highest_filled": -4.22, "lowest_empty": -1.09}}, "dipole_e_Å": -0.17}, {"state": "the arriving gas", "is": "a molecule of PH₃", "lengths_Å": {"P143–H144": 1.42}, "stiff_vibrations_per_cm": [2395, 2403, 2405], "bonded_neighbours_Å": {"P143": "H144 1.42, H145 1.42, H146 1.42", "H144": "P143 1.42"}, "bader_charges_e": {"P143": 1.52, "H144": -0.51}, "homo_lumo_gap_eV": {"r²SCAN+rVV10": 6.77, "HSE06-D3(BJ)": 6.92}}, {"state": "the adsorbed complex", "is": "a minimum off the path, the lowest that was found with the gas whole, which may lie at another site", "energy_eV": -0.26, "lengths_Å": {"P143–H144": 1.42, "P143–C11": 3.4, "P143–H126": 3.06}, "stiff_vibrations_per_cm": [1327, 1381, 2359, 2394, 2402, 3048, 3059], "bonded_neighbours_Å": {"C11": "C6 1.41, C7 1.49, C35 1.51", "H126": "C7 1.09", "P143": "H145 1.42, H144 1.42, H146 1.42", "H144": "P143 1.42"}, "bader_charges_e": {"C11": -0.09, "H126": -0.02, "P143": 1.52, "H144": -0.5, "sum over the atoms from the gas": -0.01}, "moments_muB": {"cell": 0.0, "C6": -0.38, "C11": 0.38}, "gap_eV": {"r²SCAN+rVV10": 2.29, "HSE06-D3(BJ)": 3.02}, "dipole_e_Å": -0.21}, {"state": "the path's start", "is": "a minimum", "energy_eV": -0.22, "lengths_Å": {"P143–C6": 4.32, "H144–C11": 2.4, "P143–H144": 1.43}}, {"state": "the saddle", "is": "a saddle", "energy_eV": -0.02, "lengths_Å": {"P143–C6": 3.7, "H144–C11": 1.53, "P143–H144": 1.61}, "angles_deg": {"H144–P143–C6": 25, "P143–H144–C11": 164}, "imaginary_wavenumber_per_cm": 1004, "stiff_vibrations_per_cm": [1330, 1370, 2369, 2380, 3036, 3044], "bonded_neighbours_Å": {"C6": "C11 1.43, C10 1.49, C30 1.50", "C11": "C6 1.43, C7 1.50, C35 1.54", "P143": "H145 1.42, H146 1.42, H144 1.61", "H144": "P143 1.61"}, "bader_charges_e": {"C6": -0.07, "C11": -0.1, "P143": 0.99, "H144": -0.04, "sum over the atoms from the gas": -0.08}, "moments_muB": {"cell": 0.0, "C6": -0.44, "P143": 0.27, "C11": 0.25}, "gap_eV": {"r²SCAN+rVV10": 1.44, "HSE06-D3(BJ)": 2.11}, "dipole_e_Å": -0.46}, {"state": "intermediate 1", "is": "a minimum", "energy_eV": -0.49, "lengths_Å": {"P143–C6": 4.14, "H144–C11": 1.1, "P143–H144": 2.52}, "bonded_neighbours_Å": {"C6": "C11 1.48, C10 1.48, C30 1.49", "C11": "H144 1.10, C6 1.48, C7 1.52, C35 1.56", "P143": "H146 1.42, H145 1.42", "H144": "C11 1.10"}, "bader_charges_e": {"C6": -0.08, "C11": 0.01, "P143": 0.95, "H144": -0.01, "sum over the atoms from the gas": -0.1}, "moments_muB": {"cell": 0.0, "P143": 0.74, "C6": -0.52}, "gap_eV": {"r²SCAN+rVV10": 0.25, "HSE06-D3(BJ)": 0.68}, "dipole_e_Å": -0.33}, {"state": "the path's end", "is": "a minimum", "energy_eV": -2.34, "lengths_Å": {"P143–C6": 1.94, "H144–C11": 1.09, "P143–H144": 2.61}, "bonded_neighbours_Å": {"C6": "C10 1.53, C11 1.53, C30 1.58, P143 1.94", "C11": "H144 1.09, C7 1.52, C35 1.52, C6 1.53", "P143": "H146 1.42, H145 1.43, C6 1.94", "H144": "C11 1.09"}, "bader_charges_e": {"C6": -0.33, "C11": 0.03, "P143": 1.29, "H144": -0.03, "sum over the atoms from the gas": 0.2}, "gap_eV": {"r²SCAN+rVV10": 3.43, "HSE06-D3(BJ)": 3.91}, "dipole_e_Å": -0.21}]}, "structures": {"about": "Positions in Å of the reacting groups and the atoms that hold them, with the vacuum along +z. The slab is periodic in its plane, so two bonded atoms may be printed a cell apart. The minima and saddles are r²SCAN+rVV10's.", "the path's start": "C6 3.79 2.76 10.52; C7 6.28 2.68 10.60; C10 2.53 3.54 10.61; C11 5.01 3.47 10.52; C30 3.78 1.74 9.40; C35 5.03 4.48 9.40; P143 5.39 4.34 14.20; H144 5.03 3.98 12.87; H145 4.89 5.67 14.05; H146 4.17 3.87 14.75", "the saddle": "C6 3.79 2.75 10.50; C7 6.28 2.67 10.61; C10 2.53 3.53 10.62; C11 5.01 3.48 10.57; C30 3.78 1.75 9.39; C35 5.03 4.48 9.41; P143 5.26 4.15 13.60; H144 5.07 4.01 12.01; H145 4.60 5.41 13.66; H146 4.04 3.43 13.79", "the path's end": "C6 3.77 2.72 10.71; C7 6.29 2.69 10.61; C10 2.50 3.56 10.62; C11 5.04 3.56 10.61; C30 3.77 1.77 9.44; C35 5.03 4.45 9.38; P143 3.88 2.15 12.56; H144 5.10 4.20 11.50; H145 3.91 3.49 13.04; H146 2.51 2.03 12.89"}, "run_times": ["relaxations with the learned potential PET-MAD and D3(BJ) (142 atoms): 33 s on 8 vCPUs (Intel Xeon).", "search for the step's paths with the learned potential PET-MAD and D3(BJ) (146 atoms): 1,799 s on 16 vCPUs (AMD EPYC).", "r²SCAN+rVV10 relaxation in our DFT code, with the learned potential PET-MAD choosing the steps, 4 runs (142 to 146 atoms): 45 to 170 s each on 16 vCPUs (AMD EPYC, Intel Xeon).", "r²SCAN+rVV10 single point in our DFT code, with a search for lower electronic states, 8 runs (142 to 146 atoms): 153 to 449 s each on 16 vCPUs (AMD EPYC, Intel Xeon, Intel Xeon 6975P-C).", "r²SCAN+rVV10 relaxation of a molecule in our DFT code, with the learned potential PET-MAD choosing the steps, 2 runs (4 atoms): 12 to 22 s each on 8 vCPUs (AMD EPYC).", "r²SCAN+rVV10 single point of a molecule in our DFT code, with a search for lower electronic states (4 atoms): 16 s on 8 vCPUs (AMD EPYC).", "r²SCAN+rVV10 search for saddles and their ends in our DFT code, with the learned potential PET-MAD choosing the steps (146 atoms): 1,214 s on 16 vCPUs (AMD EPYC).", "rev-vdW-DF2 single point of a molecule in our DFT code, with a search for lower electronic states (4 atoms): 9 s on 8 vCPUs (AMD EPYC).", "RPBE single point of a molecule in our DFT code, with a search for lower electronic states (4 atoms): 6 s on 8 vCPUs (AMD EPYC).", "HSE06-D3(BJ) single point of a molecule in our DFT code, with a search for lower electronic states (4 atoms): 10 s on 8 vCPUs (AMD EPYC).", "rev-vdW-DF2 single point in our DFT code, with a search for lower electronic states (142 atoms): 158 s on 16 vCPUs (Intel Xeon 6975P-C).", "RPBE single point in our DFT code, with a search for lower electronic states (142 atoms): 189 s on 16 vCPUs (Intel Xeon 6975P-C).", "HSE06-D3(BJ) single point in our DFT code, with a search for lower electronic states (142 atoms): 18 s on one H100.", "rev-vdW-DF2 single points on 4 structures in our DFT code, with a search for lower electronic states (146 atoms): 558 s on 16 vCPUs (Intel Xeon).", "RPBE single points on 4 structures in our DFT code, with a search for lower electronic states (146 atoms): 331 s on 16 vCPUs (AMD EPYC).", "HSE06-D3(BJ) single points on 4 structures in our DFT code, with a search for lower electronic states (146 atoms): 85 s on one H100.", "r²SCAN+rVV10 force constants by finite differences in our DFT code, 5 runs (142 to 146 atoms): 1,111 to 2,863 s each on 16 vCPUs (AMD EPYC, AMD EPYC 9755, Intel Xeon 6975P-C).", "r²SCAN+rVV10 force constants by finite differences in our DFT code (4 atoms): 36 s on 8 vCPUs (AMD EPYC)."]}